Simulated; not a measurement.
{"formula": "LaP", "space_group": "P6_3/mmc", "property": "Bader charges", "method": {"name": "r²SCAN+rVV10, with Bader's analysis of the density", "program": "our DFT code", "known_error": "In our tests on over 100 crystals, our DFT code's and VASP's mean charges of an element differed by 0.01 e in the median, and by about 0.3 e at most, in perchlorates, where our DFT code's match a calculation with all the electrons."}, "notes": ["A Bader charge is not an oxidation state: in a salt it's usually smaller, and in an alloy it also counts how the atoms share the space.", "Our own script averages the atoms' charges, and gives any maximum of the density on a bond between two like atoms of a non-metal or metalloid to those atoms.", "Electrons between the atoms, as in an electride, count as an atom's unless the density has a maximum there."], "values": {"mean_charges_e": {"La": 1.67, "P": -1.67}, "mean_basin_volumes_Å3": {"La": 23.1, "P": 31.5}}, "structure": {"cell": {"a": 4.159, "c": 7.28}, "sites": [["La", "2c", "1/3", "2/3", 0.25], ["P", "2a", 0, 0, 0]], "relaxed_in": "r²SCAN+rVV10", "starting_structure": "a calculated one from the Alexandria database"}, "ground_state": {"method": "r²SCAN+rVV10", "program": "our DFT code", "energy_above_hull_meV_per_atom": 111, "magnetic_order": "none"}, "notes_on_the_results": {"notes": ["The remaining notes are on the crystal's structure and ground state.", "The crystal lies 111 meV per atom above another structure of this formula, a measured one (COD 1538844) in space group Fm-3m."]}, "run_times": {"this_property": ["Our DFT code, r²SCAN+rVV10 single point with Bader charges (4 atoms, 2,304 k-points): 19 s on 4 vCPUs (Intel Xeon)."]}}